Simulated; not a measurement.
{"reaction": "SnMe3(Me-amd) → SnMe2(Me-amd) + Me", "what": "Loss of Me from (N,N'-dimethylacetamidinato)trimethyltin as a radical, in the gas", "ligands": {"Me": "methyl", "Me-amd": "N,N'-dimethylacetamidinato"}, "about": "Each species is calculated as one uncharged molecule in vacuum, in its lowest form found, whatever its form in a real solid, liquid or vapour. Molecules are chosen to fill series, and some have never been made.", "series": ["Loss of Me from MMe3(Me-amd) as a radical, in the gas", "Loss of Me from SnMe3Z as a radical, in the gas"], "method": {"program": "The DFT code, in Gaussian basis sets, with all electrons and scalar relativity (X2C).", "structures": "Shapes, conformers and spins were searched with the learned potential OrbMol-v2. The lowest few of each spin were then relaxed in PBE0-D3(BJ), which also gave the harmonic vibrations. That used x2c-TZVPPall on C and H, and the energies' basis on other atoms.", "energies": "Single points on those structures, each with a search for lower electronic states, in x2c-TZVPPall (quadruple zeta from K on) with added diffuse functions, and with no counterpoise correction. Open shells are unrestricted, and so is a singlet where that lowers it. Each species has the spin that is lowest in ωB97M-V, which is the main method. ωB97M(2) is a double hybrid.", "CCSD(T)": "On restricted Hartree–Fock orbitals, in x2c-TZVPPall, plus MP2's change on going to x2c-QZVPPall with added diffuse functions. Hf to Hg instead have cc-pwCVTZ-PP and cc-pwCVQZ-PP, with core potentials. The valence is correlated, with any shells just under it, and the rest is frozen. It isn't extrapolated to a complete basis.", "thermal_terms": "An ideal gas at 1 bar, of rigid rotors with PBE0-D3(BJ)'s unscaled harmonic vibrations. The entropy of modes under about 100 cm⁻¹ is damped by Grimme's formula. Only one conformer counts, so entropies and free energies of floppy molecules are rough. All the methods share these terms, and the spin–orbit shift.", "charges_and_bond_orders": "Intrinsic charges and spin populations come from the DFT code's own form of intrinsic atomic orbitals, and bond orders are Wiberg–Mayer indices in similar orbitals.", "spin_orbit_coupling": "Its shift is that of self-consistent two-component PBE0, in a triple-zeta basis with spin–orbit core potentials on heavy atoms. A light degenerate radical has its first-order lowering instead, and a free F, Cl or Br atom has its hydride's shift plus that lowering (an atom's from the DFT code's built-in PBE atom)."}, "check_against_measurements": "On 36 measured main-group bond enthalpies (nearly all to H, halogens or alkyls, and none of them to Ga or In), ωB97M-V is off by a mean of 10 kJ/mol (3.1%), and passes the marks that were set beforehand. Its changes between like molecules are 18% off, and 40 of the 40 clear ones have the right sign. The other methods' mean errors are PBE0-D3(BJ) 4.7% on 39, r²SCAN-D4 5.4% on 39, ωB97M(2) 3.3%, CCSD(T) 3.3% on 38. Cases that the two ωB97M functionals were probably fitted to don't count for those.", "check_of_the_search": "Of 139 random reactions that were searched again, with 2.5 times the effort and other random starts, 0 of 263 species and 2 of 32 saddles came out over 4 kJ/mol lower. The largest fall in a barrier was 41 kJ/mol (13%). The reaction enthalpies moved by a mean of 0.1 kJ/mol (0.04%). That leaves out 1 whose repeat hadn't ended.", "products_less_reactants": {"enthalpy_at_298_K_kJ_per_mol": {"ωB97M-V": 288.5, "PBE0-D3(BJ)": 275.3, "r²SCAN-D4": 254.5, "ωB97M(2)": 292.2, "CCSD(T)": 287.7}, "agreement": "The 5 values agree on its sign. They span 38 kJ/mol, or 13% of ωB97M-V's.", "its_parts_kJ_per_mol": {"ωB97M-V electronic energy": 303.5, "spin–orbit shift": -0.1, "PBE0-D3(BJ) zero-point energy": -20.0, "heating to 298 K": 5.1}, "PBE0-D3(BJ)_entropy_at_298_K_J_per_mol_K": 175, "ωB97M-V_Gibbs_energy_at_1_bar_kJ_per_mol": {"298 K": 236, "500 K": 200, "700 K": 164}, "D3(BJ)_dispersion's_part_of_PBE0's_value_kJ_per_mol": 10.6}, "the_broken_bond_in_PBE0-D3(BJ)": {"ligand": "Me", "distances_Å": {"Sn–C": 2.166}, "bond_order": 0.81, "relaxed_force_constant_N_per_m": 194, "ligand's_intrinsic_charge_e": -0.34, "ligand's_Bader_charge_e": -0.44, "electronic_energy_to_part_the_unrelaxed_fragments_kJ_per_mol": 333, "their_relaxation_afterwards_kJ_per_mol": {"the rest": -9, "the ligand": -34}}, "ceilings_on_the_rate": {"method": "A rough ceiling, as no path was searched: the equilibrium constant, times the rate at which the two products would rejoin if every collision of hard spheres 5 Å across did so, and at most kT/h. A barrier to rejoining, a change of spin or the need to line up makes the real rate lower, perhaps by powers of ten. It's the forward rate alone, in the high-pressure limit, so a small molecule at a reactor's pressure can be far slower, and a surface far faster. The rates aren't checked against measurements, and an error of 10 kJ/mol changes one 8-fold at 300 °C. The methods share their entropies, whose error can be tenfold too, and isn't in the spread.", "200 °C": {"log10_of_the_rate_per_s": {"ωB97M-V": -12.6, "PBE0-D3(BJ)": -11.2, "r²SCAN-D4": -8.9, "ωB97M(2)": -13.0, "CCSD(T)": -12.5}, "spread_across_methods_in_powers_of_ten": 4.2, "in_ωB97M-V": {"set_by": "the products' parting", "ΔH_kJ_per_mol": 289, "log10_of_the_prefactor_of_exp(−ΔH/RT)_per_s": 19.2}}, "300 °C": {"log10_of_the_rate_per_s": {"ωB97M-V": -7.1, "PBE0-D3(BJ)": -5.9, "r²SCAN-D4": -4.0, "ωB97M(2)": -7.4, "CCSD(T)": -7.0}, "spread_across_methods_in_powers_of_ten": 3.4, "in_ωB97M-V": {"set_by": "the products' parting", "ΔH_kJ_per_mol": 288, "log10_of_the_prefactor_of_exp(−ΔH/RT)_per_s": 19.2}}, "400 °C": {"log10_of_the_rate_per_s": {"ωB97M-V": -3.2, "PBE0-D3(BJ)": -2.2, "r²SCAN-D4": -0.6, "ωB97M(2)": -3.5, "CCSD(T)": -3.1}, "spread_across_methods_in_powers_of_ten": 2.9, "in_ωB97M-V": {"set_by": "the products' parting", "ΔH_kJ_per_mol": 287, "log10_of_the_prefactor_of_exp(−ΔH/RT)_per_s": 19.1}}}, "species": [{"species": "SnMe3(Me-amd)", "name": "(N,N'-dimethylacetamidinato)trimethyltin", "formula": "C7H18N2Sn", "spin": "singlet", "starts_relaxed": {"by the learned potential": 24, "by DFT, until clearly higher": 2}, "in_PBE0-D3(BJ)": {"bonds_to_the_centre": [{"ligand": "Me", "count": 2, "distances_Å": {"Sn–C": 2.138}, "bond_order": 0.86, "relaxed_force_constant_N_per_m": 216, "ligand's_intrinsic_charge_e": -0.29}, {"ligand": "Me", "count": 1, "distances_Å": {"Sn–C": 2.166}, "bond_order": 0.81, "relaxed_force_constant_N_per_m": 194, "ligand's_intrinsic_charge_e": -0.34}, {"ligand": "Me-amd", "count": 1, "binds": "by 2 of its 2 possible donor atoms", "distances_Å": {"Sn–N": [2.102, 2.619]}, "sum_of_those_bonds'_orders": 0.8, "ligand's_intrinsic_charge_e": -0.38}], "angles_degrees": {"C–Sn–C": [107, 117], "C–Sn–N": [86, 98, 112, 153], "N–Sn–N": [55]}, "centre's_charge_e": {"intrinsic": 1.29, "Bader": 1.8}, "dipole_moment_D": 1.75, "highest_filled_level_eV": -5.77, "orbital_gap_eV": 5.43, "zero_point_energy_kJ_per_mol": 626.6, "entropy_at_298_K_J_per_mol_K": 548, "strongest_harmonic_infrared_bands_[cm⁻¹,km/mol]": [[779, 113], [1430, 134], [1516, 119], [1677, 328], [2986, 124]], "atoms_Å": "Sn 0.000 0.000 0.000; C 1.743 -1.214 -0.249; H 2.599 -0.773 0.262; H 1.547 -2.200 0.172; H 1.964 -1.326 -1.309; C 0.141 0.950 1.941; H 1.008 1.612 1.959; H 0.263 0.211 2.734; H -0.747 1.547 2.152; C -0.333 1.540 -1.446; H -1.406 1.713 -1.534; H 0.153 2.469 -1.145; H 0.048 1.222 -2.415; C -2.542 -1.265 1.530; N -1.726 -1.147 0.355; C -1.970 -1.827 -0.785; C -3.150 -2.746 -0.853; N -1.127 -1.604 -1.736; C -1.237 -2.238 -3.020; H -2.146 -0.608 2.303; H -3.583 -0.967 1.355; H -2.551 -2.281 1.942; H -4.074 -2.190 -0.679; H -3.085 -3.508 -0.074; H -3.218 -3.239 -1.819; H -2.169 -1.990 -3.544; H -1.166 -3.332 -2.967; H -0.417 -1.897 -3.653"}}, {"species": "SnMe2(Me-amd)", "name": "(N,N'-dimethylacetamidinato)dimethyltin", "formula": "C6H15N2Sn", "spin": "doublet", "⟨S²⟩_in_ωB97M-V": 0.754, "starts_relaxed": {"by the learned potential": 24, "by DFT, until clearly higher": 2}, "in_PBE0-D3(BJ)": {"bonds_to_the_centre": [{"ligand": "Me", "count": 1, "distances_Å": {"Sn–C": 2.165}, "bond_order": 0.88, "relaxed_force_constant_N_per_m": 192, "ligand's_intrinsic_charge_e": -0.29}, {"ligand": "Me", "count": 1, "distances_Å": {"Sn–C": 2.206}, "bond_order": 0.84, "relaxed_force_constant_N_per_m": 152, "ligand's_intrinsic_charge_e": -0.3}, {"ligand": "Me-amd", "count": 1, "binds": "by 2 of its 2 possible donor atoms", "distances_Å": {"Sn–N": [2.165, 2.398]}, "sum_of_those_bonds'_orders": 0.92, "ligand's_intrinsic_charge_e": -0.32}], "angles_degrees": {"C–Sn–C": [106], "C–Sn–N": [95, 97, 101, 147], "N–Sn–N": [57]}, "centre's_charge_e": {"intrinsic": 0.91, "Bader": 1.34}, "centre's_intrinsic_spin_population": 0.66, "dipole_moment_D": 2.58, "highest_filled_level_eV": -4.59, "orbital_gap_eV": 2.72, "zero_point_energy_kJ_per_mol": 528.5, "entropy_at_298_K_J_per_mol_K": 528, "strongest_harmonic_infrared_bands_[cm⁻¹,km/mol]": [[1433, 108], [1548, 123], [1637, 320], [2991, 220], [3042, 94]], "atoms_Å": "Sn 0.000 0.000 0.000; C -2.038 -0.160 0.712; H -2.174 -1.105 1.236; H -2.740 -0.104 -0.120; H -2.235 0.665 1.399; C 0.163 1.963 -0.994; H 1.210 2.229 -1.130; H -0.331 2.705 -0.363; H -0.331 1.925 -1.965; C 1.337 1.873 2.440; N 1.031 0.630 1.796; C 1.350 -0.560 2.298; C 2.080 -0.692 3.596; N 0.969 -1.556 1.547; C 1.196 -2.936 1.850; H 0.770 2.024 3.368; H 1.081 2.692 1.768; H 2.402 1.974 2.681; H 3.084 -0.271 3.502; H 1.567 -0.130 4.378; H 2.168 -1.731 3.905; H 0.689 -3.261 2.768; H 2.261 -3.183 1.948; H 0.802 -3.543 1.034"}}, {"species": "Me", "name": "methyl radical", "formula": "CH3", "smiles": "[CH3]", "spin": "doublet", "⟨S²⟩_in_ωB97M-V": 0.753}], "run_times": ["search over shapes, conformers and spins, with the learned potential OrbMol-v2, 3 runs (4 to 28 atoms): 14 to 297 s each on 4 vCPUs (AMD EPYC).", "PBE0-D3(BJ) relaxations and vibrations, in the DFT code (28 atoms): 455 s on 16 vCPUs (Intel Xeon).", "single points in four functionals, with PBE0's charges and bond orders, in the DFT code (28 atoms): 143 s on 16 vCPUs (AMD EPYC).", "PBE0-D3(BJ) relaxations and vibrations, in the DFT code (24 atoms): 912 s on 8 vCPUs (AMD EPYC).", "single points in four functionals, with PBE0's charges and bond orders, in the DFT code (24 atoms): 207 s on 8 vCPUs (AMD EPYC).", "PBE0-D3(BJ) relaxations and vibrations, in the DFT code (4 atoms): 14 s on 4 vCPUs (Intel Xeon).", "single points in four functionals, with PBE0's charges and bond orders, in the DFT code (4 atoms): 15 s on 4 vCPUs (AMD EPYC).", "PBE0 single points without and with spin–orbit coupling, in the DFT code, 2 runs (24 to 28 atoms): 37 to 134 s each on 8 vCPUs (AMD EPYC).", "CCSD(T) in a triple-zeta basis, and MP2 in a quadruple-zeta one, in the DFT code (28 atoms): 46 s on one H100.", "CCSD(T) in a triple-zeta basis, and MP2 in a quadruple-zeta one, in the DFT code (24 atoms): 76 s on one H200.", "PBE0 single points without and with spin–orbit coupling, in the DFT code (4 atoms): 3 s on 4 vCPUs (AMD EPYC).", "CCSD(T) in a triple-zeta basis, and MP2 in a quadruple-zeta one, in the DFT code (4 atoms): 4 s on 4 vCPUs (AMD EPYC).", "PBE0-D3(BJ) single points of the two unrelaxed fragments, in the DFT code (24 atoms): 11 s on 8 vCPUs (AMD EPYC)."]}